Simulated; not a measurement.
{"formula": "Ti2NiGa3", "space_group": "Pmm2", "property": "orbital make-up of the electronic states", "method": {"name": "r²SCAN, with Löwdin's projections of the states", "program": "our DFT code", "known_error": "In our tests on 61 crystals, our DFT code and VASP agreed within 0.05 eV on a centre and 1 point on a share nine times in ten, but another choice of orbitals often changes a share by 10 to 60% of itself, and typically moves a centre by 0.1 eV, or by 0.3 for an early metal's d and 0.7 for a metal's p."}, "notes": ["Our DFT code projects the states on free atoms' orbitals, made orthogonal by Löwdin's method, and our own script averages over energy, so counts and shares are approximate.", "A shell's centre is the mean energy of the middle 80% of its filled states, over all its element's atoms, and its marks are the means around their 10% and 90% points. Its count includes its share of the bonds, so a formally empty shell has one too.", "Energies are from the Fermi level, and states are counted down to −12 eV, or −17 for Ti 3d, Ga 4s and Ga 4p. A shell may have gaps between its marks, so its centre is a mean and needn't be a level. Weight in a distant band can pull a mark far out, and the centre too.", "Densities of states are of both spins, and are converged to about 5%, except beside narrow peaks and in dips. Those at the Fermi level are averaged over about 0.1 eV, so beside a steep edge they take in its tail.", "The rest of the states lies in shells that aren't named, such as most elements' outer s, or in no orbital, as between the atoms. Most metals' empty p shells aren't projected on, so their neighbours' counts and shares take in part of that weight."], "values": {"filled_shells": {"Ti 3d": {"electrons_per_atom": 2.9, "centre_eV": -1.81, "lower_mark_eV": -5.2, "upper_mark_eV": -0.3}, "Ni 3d": {"electrons_per_atom": 8.8, "centre_eV": -2.04, "lower_mark_eV": -3.2, "upper_mark_eV": -0.9}, "Ga 4s": {"electrons_per_atom": 1.0, "centre_eV": -7.41, "lower_mark_eV": -10.4, "upper_mark_eV": -3.1}, "Ga 4p": {"electrons_per_atom": 2.4, "centre_eV": -3.82, "lower_mark_eV": -8.3, "upper_mark_eV": -1.1}}, "states_at_the_fermi_level_per_eV_per_atom": 0.42, "mean_states_per_eV_per_atom_in_ranges_from_the_fermi_level": {"−1.5 to 0 eV": 0.66, "−0.3 to 0 eV": 0.52, "0 to 0.3 eV": 0.45, "0 to 1.5 eV": 0.82}, "shares_at_the_fermi_level_percent": {"Ti 3d": 59, "Ni 3d": 23, "Ga 4p": 12, "Ga 4s": 1, "the rest": 5}, "states_at_the_fermi_level_per_eV_per_atom_of_its_element": {"Ti 3d": 0.73, "Ni 3d": 0.57, "Ga 4s": 0.012, "Ga 4p": 0.1}}, "structure": {"cell": {"a": 2.921, "b": 4.165, "c": 7.194}, "sites": [["Ti", "1a", 0, 0, 0], ["Ti", "1b", 0, 0.5, 0.4931], ["Ni", "1c", 0.5, 0, 0.3256], ["Ga", "1c", 0.5, 0, 0.649], ["Ga", "1d", 0.5, 0.5, 0.1744], ["Ga", "1d", 0.5, 0.5, 0.8315]], "relaxed_in": "r²SCAN", "starting_structure": "a calculated one from the Alexandria database"}, "ground_state": {"method": "r²SCAN", "program": "our DFT code", "energy_above_hull_meV_per_atom": 74, "magnetic_order": "none"}, "notes_on_the_results": {"notes": ["Within 1.5 eV of the Fermi level the density of states, per eV and atom and averaged over about 0.1 eV, is highest (1.24) at +0.60 eV. Within 1.5 eV of the Fermi level it is lowest (0.41) at +0.05 eV."]}, "run_times": {"this_property": ["Our DFT code, r²SCAN single point with density of states (6 atoms, 540 k-points, 3,168-point k-mesh for the density of states): 28 s on 16 vCPUs (AMD EPYC)."]}}